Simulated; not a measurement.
{"formula": "EuPd2Cu3", "space_group": "P6/mmm", "property": "plasma frequency and Fermi velocity", "method": {"name": "r²SCAN", "program": "The DFT code and BoltzTraP2 26.3.1", "known_error": "In our tests on 28 metals, its plasma frequencies missed the measured ones by 13% in the median and were mostly too high, most of all in the magnets Fe and FeSn, at 1.7 and 2.6 times the measured."}, "notes": ["BoltzTraP2 interpolated the bands from 189 irreducible k-points. The sums over the Fermi surface are at 300 K, without spin–orbit coupling. The plasma frequency is Drude's, unscreened. All electrons are taken to have one mean free path λ, which isn't calculated. Correlations that make electrons heavier are left out.", "These are the figures of the magnetic order that is given, and can change much with that order.", "The remaining notes are on the crystal's structure and ground state.", "r²SCAN puts Eu's filled 4f levels too high, which narrows the gap of a compound of divalent Eu or closes it, and its volume can be 5% too small. It also binds trivalent Eu too weakly, by about 0.6 eV for each Eu atom beyond its usual error, in our test against measurement.", "r²SCAN can choose the wrong magnetic order in a metal."], "caution": "The crystal's structure or ground state is in some doubt; see the notes after the results.", "values": {"plasma_frequency_eV": 4.49, "rms_fermi_velocity_1e5_m_per_s": 3.85, "resistivity_times_mean_free_path_1e-16_ohm_m2": 13.1, "lowest_plasma_frequency_eV": 4.32, "highest_plasma_frequency_eV": 4.57, "resistivity_times_mean_free_path_along_best_axis_1e-16_ohm_m2": 12.4, "resistivity_times_mean_free_path_along_worst_axis_1e-16_ohm_m2": 14.6, "spin_polarisation_of_current_percent": -33}, "structure": {"cell": {"a": 5.172, "c": 4.236}, "sites": [["Eu", "1a", 0, 0, 0], ["Pd", "2c", "1/3", "2/3", 0], ["Cu", "3g", 0.5, 0, 0.5]], "relaxed_in": "r²SCAN", "starting_structure": "a calculated one from the Materials Project"}, "ground_state": {"method": "r²SCAN", "program": "dft", "energy_above_hull_meV_per_atom": 28, "magnetic_order": "ferromagnetic", "kind_of_order_is_decided_in_this_method": false}, "notes_on_the_results": {"notes": ["The plasma frequency is 4.57 eV in the ab plane and 4.32 along c, with a root mean square of 4.49.", "The resistivity times λ is 12.4 × 10⁻¹⁶ Ω m² in the ab plane and 14.6 along c, with a harmonic mean of 13.1.", "The mean plasma frequency is 2.60 eV for the majority spin and 3.66 eV for the minority spin, which add in squares. In these sums the two spins have 0.71 and 0.14 states per eV and atom, with root-mean-square velocities of 2.44 and 7.72 × 10⁵ m/s. With one relaxation time, the current's spin polarisation is 33%, in favour of the minority spin.", "The remaining notes are on the crystal's structure and ground state.", "The crystal lies 28 meV per atom above another structure of this formula, one built by analogy with a form of LaCu₃Al₂, in space group Cmmm.", "The magnetic order is undecided, since the lowest states are too close to rank with confidence."]}, "run_times": {"this_property": ["r²SCAN single point with band energies (6 atoms, 1,200 k-points, bands at 72 k-points, spin-polarised): 26 s on 4 vCPUs (Intel Xeon).", "r²SCAN single point with band energies, 2 runs (6 atoms, 1,200 k-points, spin-polarised): 12 s (bands at 320 k-points) and 14 s (bands at 189 k-points) on 16 vCPUs.", "BoltzTraP2, band interpolation and Boltzmann transport, 2 runs (6 atoms, 12 bands): 27 s (189 irreducible k-points) and 29 s (72 irreducible k-points) on 4 vCPUs (AMD EPYC).", "Together these used 12 vCPU-minutes."]}}